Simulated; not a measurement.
{"formula": "Lu2Os2Si2C", "space_group": "C2/m", "property": "Bader charges", "method": {"name": "r²SCAN, with Bader's analysis of the density", "program": "our DFT code", "known_error": "In our tests on over 100 crystals, our DFT code's and VASP's mean charges of an element differed by 0.01 e in the median, and by about 0.3 e at most, in perchlorates, where our DFT code's match a calculation with all the electrons."}, "notes": ["A Bader charge is not an oxidation state: in a salt it's usually smaller, and in an alloy it also counts how the atoms share the space.", "Our own script averages the atoms' charges, and gives any maximum of the density on a bond between two like atoms of a non-metal or metalloid to those atoms.", "Electrons between the atoms, as in an electride, count as an atom's unless the density has a maximum there.", "The values leave out spin–orbit coupling."], "structure": {"cell": {"a": 10.657, "b": 4.024, "c": 6.676, "beta": 127.97}, "sites": [["Lu", "4i", 0.4365, 0, 0.17], ["Os", "4i", 0.2087, 0, 0.3078], ["Si", "4i", 0.1485, 0, 0.6045], ["C", "2a", 0, 0, 0]], "relaxed_in": "r²SCAN", "starting_structure": "a calculated one, made by putting other elements into a structure from the Materials Project or the Crystallography Open Database and relaxing it with the learned potential PET-OMat"}, "values": {"mean_charges_e": {"Lu": 1.71, "Os": -1.26, "Si": 0.19, "C": -1.27}, "mean_basin_volumes_Å3": {"Lu": 14.1, "Os": 21.7, "Si": 14.8, "C": 11.7}}, "ground_state": {"method": "r²SCAN", "program": "our DFT code", "energy_above_hull_meV_per_atom": 0, "magnetic_order": "none"}, "run_times": {"this_property": ["Our DFT code, r²SCAN single point with Bader charges (7 atoms, 768 k-points): 80 s on 4 vCPUs (Intel Xeon)."]}}